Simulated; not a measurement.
{"formula": "Li2AgPaSe4", "space_group": "P2/m", "property": "refractive index and optical absorption", "method": {"name": "r²SCAN by independent particles, moved to HSE06's gap, without excitons, local fields, phonons or spin–orbit coupling", "program": "dft", "known_error": "In our tests on 54 crystals with direct gaps over 1.2 eV, it missed the refractive index measured below the gap by 3% on average, while Abbe numbers were about a quarter too high, and absorption near the edge was often only half the measured."}, "notes": ["The onsets share the error of HSE06's gap. In our three tests on gaps that end in an empty f level, HSE06 without spin–orbit coupling lay 0 to 1.1 eV above the measured optical gap.", "Coordinates of k are in the reciprocal axes of the conventional cell.", "The remaining notes are on the crystal's structure and ground state.", "Few compounds of Pa have been made, so a missing competing phase is likelier than usual.", "The ground state's two gaps alone don't show whether spin–orbit coupling has inverted the bands.", "r²SCAN puts Cu's and Ag's filled d levels too high, so such a compound's gap is typically 0.6 to 1.1 eV too narrow, and can close.", "With spin–orbit coupling a gap in r²SCAN is usually too narrow, unless the bands are inverted, so it needn't be nearer the real one than the gap without."], "caution": "Some of these results are doubtful; see the notes after them.", "structure": {"cell": {"a": 6.654, "b": 4.139, "c": 6.836, "beta": 107.91}, "sites": [["Li", "1a", 0, 0, 0], ["Li", "1e", 0.5, 0.5, 0], ["Ag", "1f", 0, 0.5, 0.5], ["Pa", "1g", 0.5, 0, 0.5], ["Se", "2m", 0.2586, 0, 0.7534], ["Se", "2n", 0.2606, 0.5, 0.2493]], "relaxed_in": "r²SCAN", "starting_structure": "a calculated one from the Alexandria database"}, "values": {"refractive_index_at_long_wavelengths": 2.83, "electronic_permittivity": 8.01, "refractive_index_at_589_nm": 3.02, "refractive_index_at_589_nm_by_polarisation": {"at 43° from c": 2.64, "along b": 2.68, "at 26° from a": 3.65}, "birefringence_at_long_wavelengths": 0.396, "birefringence_at_589_nm": 1.011, "abbe_number": null, "onset_of_direct_absorption_at_1_per_μm_eV": 1.48, "onset_above_band_gap_eV": 0.36, "onset_of_direct_absorption_at_10_per_μm_eV": 1.76, "direct_absorption_at_589_nm_per_μm": 18, "efficiency_of_an_ideal_solar_cell_0.5_μm_thick_by_direct_absorption_percent": 26.4}, "ground_state": {"method": "r²SCAN", "program": "dft", "energy_above_hull_meV_per_atom": 35, "magnetic_order": "none"}, "notes_on_the_results": {"notes": ["Every transition is moved up by 0.78 eV, which makes the least direct gap 1.14 eV, as in HSE06. That is also its band gap, to within 0.02 eV.", "The transition across r²SCAN's least direct gap, at the zone-boundary point k = (0.5, 0.5, −0.5), is weak: its Kane energy 2|p|²/m is 0.03 eV, as a mean over polarisations. No transition at that point up to 3.0 eV higher has a mean Kane energy of 1 eV.", "Direct absorption that is under 1 per μm, but can still matter in a thick piece, begins at the least direct gap of 1.14 eV.", "Some polarisation reaches 1 per μm at 1.18 eV, and at 1.58 eV all of them do, a spread of 0.40 eV. The first polarisation lies at 24° from a and the last perpendicular to the ab plane, 65° apart. In between, the strongest absorption falls back to 1.5 per μm, at 1.44 eV.", "Up to 8 eV, the mean ε₂, smoothed by 0.1 eV, has peaks of 5.1 at 2.3 eV and 7.9 at 5.3 eV.", "Light of 589 nm lies above the direct gap, so the index there is the real part of a complex one, which we haven't tested and which can change fast with the wavelength. The mean index doesn't rise from 656 nm to 486, where it is 3.18 and 2.72, so it has no Abbe number.", "Sunlight (AM1.5G) offers 43.7 mA/cm² above the band gap of 1.12 eV, of which a film 500 nm thick on a mirror, with no reflection at its front, absorbs 34.9. With only the radiative loss of a perfect absorber with that gap, a film's efficiency would be 26.4%. That is as uncertain as the absorption near the edge.", "The shift exceeds the gap that it corrects, so the strength of the absorption near the edge is uncertain. If p, d or f levels of Pa form a band edge, spin–orbit coupling mixes them, which can brighten a weak or forbidden transition, though not one that parity forbids, and can shrink the spread between polarisations. r²SCAN misplaces the f levels of Pa, so the transitions from or to them are unreliable.", "Spin–orbit coupling, which is left out, narrows the least direct gap by 0.15 eV, and may move the onsets by as much."]}, "run_times": {"this_property": ["HSE06 single point with band energies (8 atoms, 80 k-points, bands at 6 k-points): 1.8 min on 16 vCPUs (AMD EPYC).", "r²SCAN single point with independent-particle optics (8 atoms, 180 k-points, 98 bands, k·p interpolation between the k-points): 2.2 min on 4 vCPUs (Intel Xeon).", "r²SCAN single point with independent-particle optics (8 atoms, 180 k-points, 1 k-point for the optics, 23 empty bands): 48 s on 4 vCPUs (Intel Xeon).", "Together these used 41 vCPU-minutes."]}}